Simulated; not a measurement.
{"film": "amorphous In–Ga–Zn oxide (In:Ga:Zn = 3:1:1)", "defect": "one added H", "method": "Plane-wave PAW DFT in VASP 6.6.1, with the potentials In_d, Ga_d_GW, Zn, O and H, at 450 eV, in a periodic amorphous cell of about 72 metal atoms, made self-consistent at the one k-point (¼, ¼, ¼). Each run begins with a rough one in PBEsol, which in a charged cell gives a BRMIX warning, as it starts from neutral atoms. Every run is a single point at a structure that r²SCAN relaxed in our DFT code, in a cell that a learned potential had quenched. A defect's structure is a minimum from a search about one site. It needn't be the lowest there, nor its charge the stable one. The cell has one defect for about 100 O, and a uniform background cancels any charge. Its O are matched to the perfect film's by the least movement, which also names any vacant site, and a distance from the defect is from the nearest of that site and its H. r²SCAN and LAK are meta-GGAs, and HSE06 is a screened hybrid. A quadrupole coupling, as NMR sees it, is C_Q = eQV_zz/h, where V_zz is the largest principal value in size of the electric field gradient at the nucleus, with the atoms at rest and no spin. η is that tensor's asymmetry, from 0 to 1, and near 1 the sign of C_Q means little. Q is 2.85783 for ²H, −25.58 for ¹⁷O, 772 for ¹¹⁵In, 107 for ⁷¹Ga and 122 for ⁶⁷Zn, in mb (Pyykkö, Mol. Phys. 116, 1328, 2018), the last good to 8%. The cores are frozen, so their polarisation is left out. The atoms described are any H, any hydroxyl's O, the nearest metal to any H on metal and, where electrons are trapped, the nearby metal or pair of metals whose spheres gain most s electrons in r²SCAN. Beside an H, those must also match the metals that hold the electrons in our DFT code. If that leaves no O or no metal, the most changed one is added, which is that within 4 Å whose 1s level the defect moves most, up or down. In, Ga and Zn count as bonded to O within 2.65, 2.35 and 2.5 Å, and to H within 2.45, 2.2 and 2.25, and H to O within 1.3.", "film's_making": "The film is modelled by 8 cubic, periodic and stoichiometric cells of 168 atoms, with no surface and no hydrogen of their own. A learned potential cooled each from a melt, at 10 K/ps from 1,900 to 700 K, at no pressure. r²SCAN relaxed the cells to zero pressure, though a cube keeps a shear stress of about 1 GPa, and aged them: it put a vacancy (neutral, and +2) or a proton at each O, or a hydride beside each metal atom, relaxed, undid that and relaxed again, and kept any form that was over 0.04 eV lower with no O–O or metal–metal bond. A wider search can still find lower ones. A sputtered or ALD film isn't made so, and its structure may differ.", "known_errors": "Against PySCF's r²SCAN with all electrons in 11 small molecules, the gradients at In, Ga and Zn were on average 10 to 12% too small with the usual potentials, and 2 to 4% with semicore ones, which free the next s and p shells. With either they were about 4% too small at O, and 3% too large at H. In four cells of amorphous InGaZnO₄, semicore potentials raised In's by 10%, Ga's by 9% and Zn's by 4%. No value here is corrected for that. In five defects' cells with the usual potentials, a cutoff of 600 eV or four k-points moved an element's in r²SCAN by under 1% on average. No larger cell was tried, and no second code has repeated a film.", "lab_check": "Against seven measured couplings of Zn, Ga and O in crystalline oxides and hydroxides, r²SCAN's median miss was 20%, which misses our bar of 15%, LAK's 20% and HSE06's 18%. r²SCAN's were 20 to 26% too small at three Ga, 43% at the one Zn, and up to 17% too large at three O. With semicore potentials, which we tried afterwards, its median miss was 18%. We found none at In or H, or in a film.", "series": "Quadrupole couplings: added H atoms in amorphous In–Ga–Zn oxide (In:Ga:Zn = 3:1:1)", "cell": {"name": "cell 6, site 158", "atoms_with_no_defect": "In42 Ga14 Zn14 O98", "side_Å": 13.04, "film's_density_g/cm³": 6.27}, "charge": "−1", "hydrogen_is": "a hydroxyl", "atoms_within_4_Å_of_the_defect_or_described_below,_by_their_numbers_in_this_cell,_xyz_in_Å": "H 168: 0.00 0.00 0.00; O 134: 0.01 -0.05 -0.99; O 154: 0.50 0.30 1.65; Zn 69: -0.52 1.86 -1.65; Ga 53: 0.01 -1.31 2.36; In 23: 2.06 -0.31 -1.73; Zn 56: 2.40 0.02 1.26; O 158: -0.62 -2.46 1.00; O 103: 0.21 2.83 -0.12; O 146: -2.27 1.14 1.36; In 40: -2.70 0.63 -0.87; In 11: -0.31 2.24 1.84; O 126: 2.50 -1.58 0.07; In 39: 0.96 -2.99 -0.33; O 162: -2.45 -1.46 -1.37; O 86: 2.97 1.08 -0.35; In 27: -0.98 -1.19 -2.80; O 140: 0.89 -2.14 -2.23; O 141: 1.33 1.67 -2.44; In 8: 2.10 3.03 -0.92; Ga 47: -2.82 -0.09 2.66; O 127: -1.50 -1.21 3.38; O 82: 1.63 -1.88 3.00", "about_this_form": ["A wider search in r²SCAN has since found a lower form at this site and charge.", "In r²SCAN this form's highest filled level lies over the conduction edge or within 0.3 eV of it, so in a larger cell the band may take its electrons.", "Its H is bonded as at charge +1, and metals nearby trap the two further electrons. Except in Ga-rich films with no In, such forms nearly always lie over their site's form at +1 in HSE06, even with the Fermi level at the conduction edge."], "nuclei": [{"nucleus": "²H of atom 168", "is": "a hydroxyl's H", "neighbours_(and_how_many_O_each_metal_has)": "nearest O at 0.987 and 1.75 Å; its O has Zn at 2.09 Å (4 O), In at 2.19 Å (6 O), In at 2.36 Å (6 O)", "C_Q_MHz": {"r²SCAN": 0.228, "LAK": 0.227, "HSE06": 0.23}, "η": {"r²SCAN": 0.06, "LAK": 0.07, "HSE06": 0.06}}, {"nucleus": "¹⁷O of atom 134", "is": "a hydroxyl's O", "neighbours_(and_how_many_O_each_metal_has)": "Zn at 2.09 Å (4 O), In at 2.19 Å (6 O), In at 2.36 Å (6 O); H at 0.987 Å", "from_the_defect_Å": 0.99, "in_the_perfect_film": "Zn at 1.82 Å (4 O), In at 2.01 Å (5 O), In at 2.07 Å (6 O)", "moved_from_there_Å": 1.96, "in_the_perfect_film_in_r²SCAN": {"C_Q_MHz": 4.17, "η": 0.53}, "C_Q_MHz": {"r²SCAN": -5.85, "LAK": -6.2, "HSE06": -5.97}, "η": {"r²SCAN": 0.66, "LAK": 0.56, "HSE06": 0.62}}, {"nucleus": "¹¹⁵In of atom 40", "is": "a metal with a share of the trapped electrons", "neighbours": "O at 2.12, 2.17 and 2.33 Å; nearest metal Zn at 2.62 Å", "from_the_defect_Å": 2.9, "in_the_perfect_film": "O at 2.01, 2.10, 2.12, 2.17 and 2.21 Å; nearest metal Ga at 3.01 Å", "moved_from_there_Å": 0.87, "s_electrons_gained_in_r²SCAN": 0.23, "in_the_perfect_film_in_r²SCAN": {"C_Q_MHz": 243, "η": 0.97}, "C_Q_MHz": {"r²SCAN": -323, "LAK": -336, "HSE06": -344}, "η": {"r²SCAN": 0.59, "LAK": 0.53, "HSE06": 0.56}}], "other_atoms_within_4_Å": {"columns": "the atom (and its neighbours), its distance from the defect in Å, C_Q in MHz in the perfect film in r²SCAN, the same here in r²SCAN, LAK and HSE06, and η here in r²SCAN", "rows": ["O 154 (InGaZn) 1.75 4.57 3.73 3.45 3.94 0.63", "Zn 69 (4 O) 2.54 -26.2 -9.4 -9.3 -9.5 0.50", "Ga 53 (4 O) 2.70 12.9 -11.4 -11.4 -12.0 0.99", "In 23 (6 O, was 5 O) 2.70 110 123 123 130 0.58", "Zn 56 (4 O) 2.71 22.7 19.8 20.0 20.2 0.80", "O 158 (In2Ga) 2.73 2.63 1.94 1.84 2.01 0.85", "O 103 (In2Zn) 2.84 4.85 4.52 4.15 4.74 0.51", "O 146 (In2GaZn) 2.88 1.95 -2.52 -2.38 -2.55 0.30", "In 11 (5 O, was 6 O) 2.91 -183 -171 -170 -179 0.36", "O 126 (In3Zn) 2.95 -1.88 -2.19 -2.10 -2.29 0.34", "In 39 (5 O) 3.15 220 272 267 286 0.20", "O 162 (In3) 3.17 4.62 5.64 5.23 5.85 0.82", "O 86 (In2Zn2) 3.18 1.60 1.40 -1.37 1.43 0.95", "In 27 (6 O) 3.19 -233 -253 -252 -269 0.27", "O 140 (In4) 3.22 2.66 2.09 1.97 2.19 0.56", "O 141 (In3Zn) 3.24 3.90 -3.49 -3.29 -3.68 0.44", "In 8 (6 O) 3.80 -307 -299 -296 -316 0.74", "Ga 47 (4 O) 3.88 16.8 -12.9 -12.8 -13.2 0.89", "O 127 (Ga2Zn) 3.89 6.00 5.77 5.41 5.98 0.30", "O 82 (InGaZn) 3.90 4.57 4.61 4.40 4.76 0.82"]}, "run_times": ["r²SCAN ground state, with core levels and field gradients, in VASP, 2 runs (168 to 169 atoms): 889 to 1,156 s each on 16 vCPUs (AMD EPYC, Intel Xeon).", "LAK ground state, with core levels and field gradients, in VASP (169 atoms): 1,012 s on 16 vCPUs (Intel Xeon).", "HSE06 ground state, with core levels and field gradients, in VASP (169 atoms): 3,003 s on 16 vCPUs (Intel Xeon)."]}